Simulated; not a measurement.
{"formula": "AgAuCl4", "space_group": "C2/c", "property": "point defect", "of": {"defect": "S on Cl's site", "site": ["Cl", "8f", 0.1206, 0.016, 0.4087]}, "method": {"name": "HSE06 supercell at one k-point, with the atoms held where r²SCAN+rVV10 left them after a search in PBEsol, and corrected for its size", "program": "VASP 6.6.1, with our DFT code for the band gap and the permittivities, and pydefect 0.10.1 for the correction"}, "notes": ["Charges from +1 to −1 were calculated, in a supercell of 60 atoms whose images lie 11.8 Å apart. There, at one mean-value k-point, away from Γ, VASP relaxed twelve defect structures with PBEsol, and then, with r²SCAN+rVV10, the best at each charge that the defect held. A relaxation stops, often at its first step in the second functional, once it is predicted to gain under 4 meV more in the first or 8 meV in the second, and that gain is counted. One that runs out of steps may have up to 50 meV left. The size correction (after Kumagai and Oba) uses a static permittivity of 5.8 to 8.4 by axis. Of two sites it is on the one that is lowest at a charge of −1, by 0.04 eV in PBEsol. Its other charges were started only there, and on another site its levels may differ.", "Each charge's spin was chosen at a k-point that splits degenerate levels, and in PBEsol unless another came close there, so a higher one may be the true one. Only the nearest neighbours are listed, so longer bonds may be left out.", "The remaining notes are on the crystal's structure and ground state.", "r²SCAN+rVV10 puts Cu's and Ag's filled d levels too high, so such a compound's gap is typically 1 to 2 eV too narrow, and can close."], "caution": "Some of these results are doubtful; see the notes after them.", "values": {"host_band_gap_eV": 1.77, "stable_charges": [1, 0], "transition_levels": [{"charges": "+1/0", "above_valence_band_eV": 0.32, "below_conduction_band_eV": 1.45}]}, "structure": {"cell": {"a": 12.405, "b": 4.024, "c": 13.041, "beta": 117.84}, "sites": [["Ag", "4e", 0, 0.4836, 0.25], ["Au", "4a", 0, 0, 0], ["Cl", "8f", 0.1206, 0.016, 0.4087], ["Cl", "8f", 0.1404, 0.3197, 0.6502]], "relaxed_in": "r²SCAN+rVV10", "starting_structure": "a measured one from the Crystallography Open Database"}, "ground_state": {"method": "r²SCAN+rVV10", "program": "our DFT code", "energy_above_hull_meV_per_atom": 0, "magnetic_order": "none"}, "notes_on_the_results": {"notes": ["VASP then ran HSE06 on three of the defect's structures and on the perfect cell, with the atoms held. Those are the states that were stable in r²SCAN or might become so, and the hybrid hasn't tested any other charge. The valence-band top is the perfect cell's highest level, moved by r²SCAN's step from its k-point to the true top, and the gap of 1.8 eV is HSE06's by our DFT code. These values leave out spin–orbit coupling, which widens the ground state's gap by 0.03 eV.", "As the Fermi level rises through the gap, the defect's charge goes from +1 to 0. (+1/0) lies 0.32 eV above the valence-band top and 1.45 eV below the conduction-band bottom. No negative state was found to be stable in the gap (though the crossing (0/−1) lies only 0.04 eV inside the conduction band).", "Counting from the valence-band top, the study from r²SCAN+rVV10's energies, in the same gap, has (+1/0) at 0.64 eV; (0/−1) at 1.71 eV.", "At a charge of 0, with one unpaired electron and 76% of the atoms' spin on one S and one Ag, it has 1 Au at 2.29 Å and 2 Ag at 2.43 to 2.47 Å, where Cl had 1 Au at 2.31 Å and 2 Ag at 2.68 to 2.87 Å. At a charge of +1, with two unpaired electrons and 71% of the atoms' spin on one S and two Ag, it has 1 Au at 2.29 Å and 2 Ag at 2.47 Å, where Cl had 1 Au at 2.31 Å and 2 Ag at 2.68 to 2.87 Å.", "Not every starting structure settled in the search for a distortion that traps a hole at a charge of −1, so a lower state at a charge of 0 may have been missed."], "on_the_method": {"known_error": "Only two deep acceptors' levels were checked, which were 0.06 and 0.13 eV deeper than measured."}}, "run_times": {"this_property": ["Our DFT code, r²SCAN single point, 2 runs (12 atoms): 18 s (36 k-points) and 40 s (162 k-points) on 4 vCPUs (AMD EPYC).", "Our DFT code, r²SCAN single point with band energies (12 atoms, 108 k-points, bands at 146 k-points): 13 s on 16 vCPUs (AMD EPYC).", "Our DFT code, r²SCAN single point with band energies (12 atoms, 108 k-points, bands at 5 k-points): 27 s on 4 vCPUs (AMD EPYC).", "Our DFT code, HSE06 single point with band energies (12 atoms, 64 k-points, bands at 1 k-point): 3.6 min on 16 vCPUs (Intel Xeon).", "Our DFT code, r²SCAN single point with band energies (12 atoms, 100 k-points, bands at 4 k-points): 12 s on 4 vCPUs (Intel Xeon).", "Our DFT code, r²SCAN DFPT Γ-point phonons, permittivity and Born charges with their ground state (12 atoms, 162 k-points, further k-points of its own for the field's response): 90 s on 16 vCPUs (Intel Xeon).", "pydefect, finite-size charge corrections, 13 runs: 1 to 4 s each on 4 vCPUs (AMD EPYC), summing to 31 s.", "Its runs, timed or not, include those on the perfect crystal, and the semilocal search for the defect's structures."]}}